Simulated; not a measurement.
{"formula": "AuAlSe2", "space_group": "Ibam", "property": "point defect", "of": {"defect": "N on Se's site"}, "method": {"name": "r²SCAN+rVV10 supercell at one k-point, searched from several starting structures in PBEsol, corrected for its size, and set against HSE06's band edges", "program": "VASP 6.6.1, with our DFT code for the band edges and the permittivity, and pydefect 0.10.1 for the correction", "known_error": "Twenty-four acceptors' levels were 0.26 eV from measured ones on average, and mostly too deep; formation energies were 0.5 eV off for Schottky and Frenkel pairs, nearly all in halides, and a like calculation of neutral oxygen vacancies was 0.8 eV off."}, "notes": ["Charges from +1 to −1 were calculated, in a supercell of 48 atoms whose images lie 11.3 Å apart. There, at one mean-value k-point, away from Γ, VASP relaxed eight defect structures with PBEsol, and then, with r²SCAN+rVV10, the best at each charge that the defect held. A relaxation stops, often at its first step in the second functional, once it is predicted to gain under 4 meV more in the first or 8 meV in the second, and that gain is counted. One that runs out of steps may have up to 50 meV left. The size correction (after Kumagai and Oba) uses a static permittivity of 5.9 to 9.5 by axis.", "Only the nearest neighbours are listed, so longer bonds may be left out.", "The remaining notes are on the crystal's structure and ground state.", "The gap in r²SCAN+rVV10 is typically 20 to 30% too narrow, by our tests.", "With spin–orbit coupling a gap in r²SCAN+rVV10 is usually too narrow, so it needn't be nearer the real one than the gap without."], "caution": "Some of these results are doubtful; see the notes after them.", "structure": {"cell": {"a": 6.598, "b": 9.407, "c": 6.189}, "sites": [["Au", "4c", 0, 0, 0], ["Al", "4b", 0.5, 0, 0.25], ["Se", "8j", 0.1911, 0.3551, 0]], "relaxed_in": "r²SCAN+rVV10", "starting_structure": "a guess, made by putting other elements into another crystal's structure, and relaxing or resizing it with learned potentials"}, "values": {"stable_charges": null, "transition_levels": null, "formation_energy_with_fermi_level_at_valence_band_top_eV": null, "formation_energy_with_fermi_level_in_mid_gap_eV": null}, "ground_state": {"method": "r²SCAN+rVV10", "program": "our DFT code", "energy_above_hull_meV_per_atom": 1, "magnetic_order": "none"}, "notes_on_the_results": {"notes": ["The band edges are HSE06's, by our DFT code, 2.0 eV apart. Aligned by the mean electrostatic potential, HSE06's valence-band top lies 0.30 eV below r²SCAN+rVV10's, and its conduction-band bottom 0.13 eV above r²SCAN+rVV10's, whose gap is 1.60 eV with the supercell's settings. These values leave out spin–orbit coupling, which narrows the ground state's gap by 0.13 eV. Unless it is said below, a deep level stays put while those edges move, so its depth changes by that edge's shift.", "The defect's levels aren't settled, since at a charge of +1 the whole cell rearranged. Started from the same rearrangement, the perfect supercell gains nothing that matters in PBEsol, so the rearrangement is the defect's own, and reaches too far for this cell.", "The study goes on without counting those runs of the defect, so none of the numbers below is settled. That leaves no calculated state at a charge of +1, though one there may be stable. It may lie far lower, so any formation energy below may be far too high, and any charge beyond those that were calculated is a guess. As the Fermi level rises through the gap, the defect's charge goes from 0 to −1. (0/−1) lies 0.13 eV above the valence-band top and 1.91 eV below the conduction-band bottom: its hole traps itself on and around one N (one with 2 Al and 1 Au neighbours). That comes from the closed shell's own orbital, counted from the band edge, which avoids the self-interaction that spreads such a carrier. This level moves with that edge, so HSE06's shift is no part of its depth.", "At a charge of −1, it has 2 Al at 1.80 Å and 1 Au at 2.04 Å, where Se had 2 Al at 2.42 Å and 1 Au at 2.45 Å, and lies 0.8 Å off the site. At a charge of 0 the defect has the trapped hole. 48% of its orbital is on one N, with 28% on one Au and 8% on one Se nearby. The N's 2 bonds to Al, of 1.80 Å, lengthen by 0.06 Å, and its bond to Au, of 2.04 Å, shortens by 0.03 Å.", "Formation energy, not settled: 1.97 eV with the Fermi level in mid-gap (2.86 eV at the valence-band top and 0.96 eV at the conduction-band bottom), under the conditions of growth that favour the defect most, with chemical potentials, counted from the elements at 0 K, of −1.13 eV for N and −0.18 eV for Se, in equilibrium with elemental Au, solid AuSe from the Materials Project, solid Al₂Se₃ (structure by analogy) and solid AlN from the Materials Project.", "At a charge of +1 at least one starting structure didn't settle, or rearranged the whole cell, and is left out.", "These further numbers aren't settled. A state at a charge of +1 isn't counted, since the whole cell rearranged. If it is counted, then by r²SCAN+rVV10's own states, at +1, 0 and −1, without the trapped one, the uncounted state at a charge of +1 misses being stable by 2.65 eV. The distortion that traps the hole costs 0.29 eV, so that its light would peak at 1.62 eV.", "The remaining notes are on the crystal's structure and ground state.", "Only estimates put some other structures of this formula higher, so one may still be lower. They rest partly on a stored DFT result in our DFT code's r²SCAN+D4, shifted by a fit to the scale of our DFT code's r²SCAN+rVV10, and partly on a structure that a learned potential relaxed, and DFT didn't."]}, "run_times": {"this_property": ["Our DFT code, r²SCAN single point, 2 runs (8 atoms): 5 s (48 k-points) and 9 s (192 k-points) on 4 vCPUs (AMD EPYC).", "Our DFT code, r²SCAN single point with band energies, 5 runs (8 atoms, 48 k-points): from 5 s (bands at 7 k-points) to 16 s (bands at 76 k-points) on 4 vCPUs (AMD EPYC), summing to 38 s.", "Our DFT code, HSE06 single point with band energies (8 atoms, 48 k-points, bands at 2 k-points): 20 s on 16 vCPUs (AMD EPYC).", "Our DFT code, r²SCAN single point with band energies (8 atoms, 5×5×5 k-mesh, bands at 4 k-points): 9 s on 4 vCPUs (Intel Xeon).", "Our DFT code, r²SCAN DFPT Γ-point phonons, permittivity and Born charges with their ground state (8 atoms, 72 k-points, further k-points of its own for the field's response): 40 s on 16 vCPUs (Intel Xeon).", "pydefect, finite-size charge corrections, 13 runs: 2 to 5 s each on 4 vCPUs, summing to 42 s.", "Its runs, timed or not, include those on the perfect crystal, and any on an element, but not those behind its hull of competing phases."]}}